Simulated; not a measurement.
{"material": "amorphous Si₈₁La₁₉ oxide", "family": "silicate glasses and oxynitrides", "design": {"base": "Si", "second": "La", "second_percent": 19, "third": null, "third_percent": 0, "fourth": null, "fourth_percent": 0, "nitrogen": 0}, "nominal_atomic_percent": {"La": 6.54, "O": 65.58, "Si": 27.88}, "method": "One cell of this glass, which learned potentials quenched from the melt and DFT then relaxed. One cell's values scatter about the glass's. Springs kept the hot anions from pairing. So fast a quench leaves more disorder than a real glass has, and the composition may really crystallise or unmix. VASP then calculated the cells in r²SCAN+rVV10 at one k-point, without spin. A cell counts as relaxed if no force is over 0.15 eV/Å. A learned potential proposes how the ions follow a strain or a field, and directions in which it slides are pinned. That can leave one cell's modulus a fifth too high. The moduli are Voigt's averages, an upper bound. Neighbours are counted within 1.32 times the cation's usual distance to its three nearest anions, and their means are over the cations. The mean bond length averages each kind of bond's median. The formation energy is from the elements' crystals and molecules, whose runs had their own cutoff and k-meshes, with no correction. The electrons' responses are plain r²SCAN's. The spectrum is of independent electrons on a finer mesh, with the empty bands raised by HSE06's shift. Tauc's line is fitted where α is 30,000 to 200,000 per cm, and no gap is given where it ends well below the cells' lowest transitions. The index is at 633 nm, from ε∞ in a finite field, with that spectrum's dispersion.", "check_against_measurements": {"summary": "Against measurements on dense films and bulk glasses of oxides and oxynitrides, this method's mean error, and its root-mean-square error in a change, were: density 1% low and 5% (45 cases); Young's modulus 18% low and 21% (29 cases); index 1% high and 3% (34 cases); dielectric constant κ 3% low and 37% (76 cases); Tauc gap 13% low and 23% (31 cases, and 1 with no value). Over amorphous materials of all sorts, they were 1% high and 2% for 50 bond lengths, and 1% high and 13% for 53 coordination numbers. No formation energy or thermal conductivity was compared.", "properties": {"density": {"bar": "met", "least_change_taken_as_resolved": "12%"}, "Young's modulus": {"bar": "missed, with an error in a change of 21% (23% among films), against a bar of 11% and 64% for predicting no change", "least_change_taken_as_resolved": "26%"}, "refractive index": {"bar": "missed, with an error in a change of 4.1% among films, against a bar of 3.5% and 19% for predicting no change", "least_change_taken_as_resolved": "7%"}, "dielectric constant κ": {"bar": "missed, with an error in a change of 37% (45% among films), against a bar of 15% and 90% for predicting no change", "least_change_taken_as_resolved": "45%"}, "Tauc gap": {"bar": "missed, with an error in a change of 23%, against a bar of 9% and 39% for predicting no change", "least_change_taken_as_resolved": "26%"}, "mean bond length": {"bar": "missed, with an error in a change of 2.7% among films, against a bar of 2% and 22% for predicting no change", "least_change_taken_as_resolved": "4%"}, "mean coordination number": {"bar": "missed, with an error in a change of 13% (15% among films), against a bar of 10% and 69% for predicting no change", "least_change_taken_as_resolved": "17%"}}}, "atoms_in_the_cell": {"La": 6, "O": 65, "Si": 28}, "density_g_per_cm3": 3.056, "youngs_modulus_gpa": 77.741, "mean_coordination": 4.5, "mean_bond_length_angstrom": 1.848, "formation_energy_ev_per_atom": -3.115, "static_dielectric_constant": 5.822, "refractive_index": 1.58, "tauc_gap_ev": 6.45, "bulk_modulus_gpa": 52.635, "shear_modulus_gpa": 31.001, "electronic_dielectric_constant": 2.468, "hse06_gap_between_levels_at_gamma_ev": 6.289, "failures": [], "structure_from_the_learned_potential": {"cubic_cell_side_angstrom": 11.301, "positions_angstrom": {"La": [[5.136, 1.996, 7.337], [4.85, 7.81, 10.134], [7.092, 4.91, 7.194], [4.232, 0.133, 10.583], [2.759, 3.387, 2.236], [2.001, 11.269, 4.092]], "O": [[4.556, 5.838, 4.2], [6.369, 1.092, 5.077], [6.866, 2.515, 0.469], [10.016, 7.604, 0.637], [11.012, 0.87, 10.437], [4.159, 5.87, 6.751], [8.745, 0.63, 6.106], [9.99, 0.78, 2.122], [3.554, 5.432, 1.462], [4.315, 8.97, 6.102], [4.682, 3.984, 8.375], [8.417, 10.353, 1.0], [0.242, 5.524, 0.529], [8.653, 9.977, 9.545], [1.116, 0.02, 8.494], [3.862, 9.497, 8.676], [1.824, 2.067, 6.655], [2.052, 9.886, 2.338], [6.641, 6.295, 9.065], [4.811, 10.589, 4.084], [8.579, 1.63, 10.179], [3.478, 6.294, 9.267], [5.824, 8.184, 4.11], [9.094, 7.641, 4.038], [6.07, 1.211, 2.565], [0.113, 7.178, 2.723], [9.524, 7.528, 9.358], [3.73, 9.16, 0.359], [9.68, 5.137, 4.326], [6.209, 10.221, 10.686], [7.151, 5.946, 4.533], [0.068, 8.38, 5.047], [10.604, 3.455, 10.245], [10.135, 2.556, 4.02], [8.705, 6.336, 6.483], [1.343, 7.995, 0.544], [1.771, 10.631, 11.096], [3.08, 11.133, 6.695], [9.144, 3.372, 6.197], [7.615, 8.159, 11.096], [7.399, 2.36, 7.56], [1.605, 3.284, 0.343], [5.467, 3.835, 5.736], [3.297, 1.361, 8.752], [6.001, 6.445, 2.173], [8.397, 5.7, 11.002], [3.843, 1.657, 3.993], [0.467, 10.834, 5.716], [11.153, 9.526, 9.856], [5.441, 3.82, 2.183], [1.042, 1.771, 2.928], [6.815, 9.998, 5.728], [2.136, 4.496, 7.706], [5.919, 1.494, 9.544], [2.853, 4.092, 5.208], [4.227, 1.921, 0.892], [5.719, 5.321, 11.244], [1.758, 8.889, 6.986], [10.282, 9.605, 2.855], [7.286, 3.851, 9.614], [10.052, 1.876, 8.115], [0.337, 4.014, 5.708], [10.602, 3.307, 1.57], [8.18, 10.932, 3.668], [10.358, 9.201, 7.406]], "Si": [[3.241, 9.527, 7.207], [0.148, 3.904, 0.291], [8.722, 6.331, 4.9], [10.568, 8.213, 3.651], [10.082, 1.999, 9.749], [7.004, 5.3, 10.273], [2.22, 0.862, 7.687], [0.616, 10.92, 9.994], [1.753, 3.685, 6.373], [9.892, 9.061, 8.954], [5.117, 5.28, 1.452], [7.126, 2.309, 10.184], [7.625, 11.299, 5.135], [10.193, 3.793, 5.032], [10.79, 2.087, 2.611], [5.903, 6.629, 3.764], [4.281, 4.877, 5.464], [2.207, 9.344, 0.851], [0.304, 9.373, 6.335], [3.597, 5.163, 8.171], [5.444, 9.416, 5.043], [9.185, 10.716, 2.387], [8.922, 7.213, 10.842], [5.66, 2.348, 1.488], [7.722, 9.801, 10.915], [0.164, 7.035, 1.098], [8.85, 1.979, 7.022], [5.226, 0.882, 3.899]]}}, "structure_relaxed_by_dft": {"cubic_cell_side_angstrom": 11.306, "positions_angstrom": {"La": [[5.133, 1.992, 7.352], [4.864, 7.826, 10.134], [7.098, 4.909, 7.189], [4.225, 0.127, 10.583], [2.771, 3.363, 2.209], [2.003, 11.273, 4.11]], "O": [[4.56, 5.822, 4.192], [6.375, 1.088, 5.096], [6.881, 2.507, 0.464], [10.011, 7.61, 0.642], [11.032, 0.891, 10.444], [4.168, 5.864, 6.749], [8.757, 0.619, 6.118], [9.981, 0.788, 2.112], [3.549, 5.429, 1.471], [4.334, 8.975, 6.117], [4.699, 3.986, 8.385], [8.4, 10.368, 0.998], [0.238, 5.534, 0.539], [8.645, 9.978, 9.544], [1.121, 0.008, 8.501], [3.861, 9.513, 8.687], [1.821, 2.072, 6.662], [2.046, 9.903, 2.346], [6.646, 6.297, 9.069], [4.833, 10.587, 4.083], [8.587, 1.624, 10.172], [3.499, 6.308, 9.269], [5.832, 8.171, 4.118], [9.092, 7.65, 4.041], [6.093, 1.219, 2.581], [0.106, 7.194, 2.73], [9.529, 7.529, 9.371], [3.728, 9.164, 0.361], [9.692, 5.141, 4.325], [6.201, 10.22, 10.679], [7.156, 5.931, 4.521], [0.061, 8.419, 5.044], [10.595, 3.474, 10.245], [10.161, 2.561, 4.017], [8.703, 6.335, 6.476], [1.331, 8.012, 0.55], [1.767, 10.636, 11.107], [3.091, 11.145, 6.699], [9.135, 3.364, 6.186], [7.611, 8.165, 11.103], [7.407, 2.354, 7.58], [1.604, 3.289, 0.319], [5.463, 3.817, 5.736], [3.29, 1.364, 8.756], [6.001, 6.448, 2.162], [8.383, 5.703, 11.024], [3.85, 1.653, 4.0], [0.476, 10.864, 5.747], [11.141, 9.541, 9.876], [5.451, 3.821, 2.177], [1.049, 1.76, 2.911], [6.831, 9.992, 5.739], [2.15, 4.498, 7.716], [5.917, 1.485, 9.555], [2.847, 4.088, 5.21], [4.252, 1.9, 0.898], [5.71, 5.314, 11.242], [1.766, 8.899, 6.982], [10.273, 9.614, 2.839], [7.288, 3.85, 9.616], [10.065, 1.885, 8.114], [0.326, 4.023, 5.734], [10.617, 3.31, 1.565], [8.18, 10.937, 3.671], [10.37, 9.209, 7.417]], "Si": [[3.249, 9.537, 7.209], [0.147, 3.916, 0.281], [8.723, 6.33, 4.89], [10.563, 8.232, 3.653], [10.091, 2.009, 9.75], [6.999, 5.297, 10.277], [2.211, 0.862, 7.689], [0.612, 10.93, 10.004], [1.751, 3.691, 6.381], [9.892, 9.064, 8.961], [5.115, 5.28, 1.447], [7.134, 2.306, 10.178], [7.635, 11.298, 5.143], [10.197, 3.795, 5.035], [10.797, 2.085, 2.603], [5.905, 6.618, 3.757], [4.28, 4.867, 5.461], [2.204, 9.354, 0.858], [0.306, 9.391, 6.346], [3.612, 5.166, 8.178], [5.46, 9.41, 5.048], [9.175, 10.728, 2.38], [8.917, 7.214, 10.852], [5.684, 2.346, 1.494], [7.717, 9.809, 10.917], [0.156, 7.047, 1.104], [8.855, 1.977, 7.027], [5.238, 0.879, 3.909]]}}, "run_times": ["melt and quench on the learned potential PET-MAD-S 1.6 (with VASP's single points, to correct its pressure), 6 runs (96 to 104 atoms): 3,174 to 5,737 s each on 4 vCPUs (AMD EPYC, Intel Xeon).", "r²SCAN+rVV10 relaxation in VASP, 6 runs (96 to 104 atoms): 253 to 920 s each on 16 vCPUs (AMD EPYC).", "r²SCAN response to a field in VASP, 4 runs (96 to 104 atoms): 1,295 to 2,227 s each on 16 vCPUs (AMD EPYC).", "r²SCAN response to a field in VASP (again, by damped steps, as the Born charges had missed their sum rule), 2 runs (99 atoms): 2,414 to 3,061 s each on 16 vCPUs (AMD EPYC).", "r²SCAN+rVV10 force constants in VASP, 4 runs (96 to 104 atoms): 592 to 886 s each on 16 vCPUs (AMD EPYC).", "r²SCAN+rVV10 elastic constants in VASP, 6 runs (96 to 104 atoms): 725 to 1,534 s each on 16 vCPUs (AMD EPYC, Intel Xeon).", "HSE06 levels in VASP, 4 runs (96 to 104 atoms): 158 to 246 s each on 16 vCPUs (AMD EPYC, Intel Xeon).", "r²SCAN optical spectrum in VASP, 4 runs (96 to 104 atoms): 501 to 967 s each on 16 vCPUs (AMD EPYC)."]}